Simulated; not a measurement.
{"formula": "GeSeS", "space_group": "P2_1/c", "property": "point defect", "of": {"defect": "Se vacancy"}, "method": {"name": "HSE06 supercell at one k-point, with the atoms held where r²SCAN+rVV10 left them after a search in PBEsol, and corrected for its size", "program": "VASP 6.6.1, with our DFT code for the band gap and the permittivities, and pydefect 0.10.1 for the correction", "known_error": "Seven anion vacancies' levels were 0.5 eV from measured ones on average."}, "notes": ["Charges from +2 to −2 were calculated, in a supercell of 48 atoms whose images lie 11.5 Å apart. There, at one mean-value k-point, away from Γ, VASP relaxed 14 defect structures with PBEsol, and then, with r²SCAN+rVV10, the best at each charge that the defect held. A relaxation stops, often at its first step in the second functional, once it is predicted to gain under 4 meV more in the first or 8 meV in the second, and that gain is counted. One that runs out of steps may have up to 50 meV left. The size correction (after Kumagai and Oba) uses a static permittivity of 5.7 to 8.2 by axis.", "Only the nearest neighbours are listed, so longer bonds may be left out.", "The remaining notes are on the crystal's structure and ground state.", "The gap in r²SCAN+rVV10 is typically 20 to 30% too narrow, by our tests."], "caution": "Some of these results are doubtful; see the notes after them.", "values": {"host_band_gap_eV": 2.61, "stable_charges": [2, 0, -1, -2], "transition_levels": [{"charges": "+2/0", "above_valence_band_eV": 0.59, "below_conduction_band_eV": 2.02}, {"charges": "0/-1", "above_valence_band_eV": 2.11, "below_conduction_band_eV": 0.5}, {"charges": "-1/-2", "above_valence_band_eV": 2.14, "below_conduction_band_eV": 0.48}]}, "structure": {"cell": {"a": 6.207, "b": 8.434, "c": 5.989, "beta": 99.86}, "sites": [["Ge", "4e", 0.1269, 0.1388, 0.1275], ["Se", "4e", 0.2529, 0.6076, 0.5073], ["S", "4e", 0.2533, 0.1385, 0.4985]], "relaxed_in": "r²SCAN+rVV10", "starting_structure": "a calculated one, made by putting other elements into a structure from the Materials Project or the Crystallography Open Database and relaxing it with the learned potential PET-OMat"}, "ground_state": {"method": "r²SCAN+rVV10", "program": "our DFT code", "energy_above_hull_meV_per_atom": 7, "magnetic_order": "none"}, "notes_on_the_results": {"notes": ["VASP then ran HSE06 on five of the defect's structures and on the perfect cell, with the atoms held. Those are the states that were stable in r²SCAN or might become so, and the hybrid hasn't tested any other charge. The valence-band top is the perfect cell's highest level, moved by r²SCAN's step from its k-point to the true top, and the gap of 2.6 eV is HSE06's by our DFT code.", "As the Fermi level rises through the gap, the defect's charge goes from +2 to 0, then −1, then −2. (+2/0) lies 0.59 eV above the valence-band top and 2.02 eV below the conduction-band bottom. It takes more than one electron at once (negative U), and there the charge +1 lies 0.16 eV higher. (0/−1) lies 2.11 eV above the valence-band top and 0.50 eV below the conduction-band bottom. (−1/−2) lies 2.14 eV above the valence-band top and 0.48 eV below the conduction-band bottom.", "Counting from the valence-band top, the study from r²SCAN+rVV10's energies, in the same gap, has (+2/0) at 0.52 eV; (0/−1) at 1.90 eV; (−1/−2) at 2.06 eV.", "At a charge of +2, one Ge atom nearby moves 1.2 Å away from the site, and then has 2 S at 2.19 to 2.23 Å and 2 Se at 2.37 to 2.58 Å, while one other Ge atom moves 0.7 Å away from the site. At a charge of 0, its 2 nearest Ge (at first 2.37 Å away) move about 0.1 Å inwards. At a charge of −1, with one unpaired electron and 70% of the atoms' spin on two Ge and two S, its 2 nearest Ge (at first 2.37 Å away) move about 0.3 Å inwards. At a charge of −2, its 2 nearest Ge (at first 2.37 Å away) move about 0.45 Å inwards.", "The charge −1 is stable by only 0.02 eV, which is within this method's error, so it may not be stable at all. HSE06 often makes so wide a gap too narrow, by a few tenths of an eV or, in the widest, by over 2 eV, so levels may lie further from one edge or both than is given, and one just inside the true gap may be missed."]}, "run_times": {"this_property": ["Our DFT code, r²SCAN single point, 2 runs (12 atoms): 9 s (36 k-points) and 17 s (126 k-points) on 4 vCPUs (AMD EPYC).", "Our DFT code, r²SCAN single point with band energies, 2 runs (12 atoms, 36 k-points): 8 s (bands at 56 k-points) and 12 s (bands at 95 k-points) on 16 vCPUs (AMD EPYC).", "Our DFT code, r²SCAN single point with band energies, 3 runs (12 atoms): from 13 s (36 k-points, bands at 30 k-points) to 17 s (60 k-points, bands at 4 k-points) on 4 vCPUs (AMD EPYC), summing to 46 s.", "Our DFT code, HSE06 single point with band energies (12 atoms, 45 k-points, bands at 6 k-points): 2.6 min on 16 vCPUs (AMD EPYC).", "Our DFT code, r²SCAN DFPT Γ-point phonons, permittivity and Born charges with their ground state (12 atoms, 60 k-points, further k-points of its own for the field's response): 53 s on 16 vCPUs (AMD EPYC).", "pydefect, finite-size charge corrections, 18 runs: 2 to 3 s each on 4 vCPUs, summing to 43 s.", "Its runs, timed or not, include those on the perfect crystal, and the semilocal search for the defect's structures."]}}